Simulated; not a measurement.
{"formula": "Cu2ZnSiTe2S2", "space_group": "C2", "property": "point defect", "of": {"defect": "N on Te's site"}, "method": {"name": "DD-RSH-CAM supercell at one k-point, with the atoms held where r²SCAN left them after a search in PBEsol, and corrected for its size", "program": "VASP 6.6.1, with our DFT code for the band gap and the permittivities, and pydefect 0.10.1 for the correction", "known_error": "Four deep acceptors' levels were 0.4 to 1.2 eV deeper than measured."}, "notes": ["Charges from +1 to −1 were calculated, in a supercell of 48 atoms whose images lie 10.5 Å apart. There, at one mean-value k-point, away from Γ, VASP relaxed eight defect structures with PBEsol, and then, with r²SCAN, the best at each charge that the defect held. A relaxation stops, often at its first step in the second functional, once it is predicted to gain under 4 meV more in the first or 8 meV in the second, and that gain is counted. One that runs out of steps may have up to 50 meV left. The size correction (after Kumagai and Oba) uses a static permittivity of 10.8 to 11.4 by axis.", "Only the nearest neighbours are listed, so longer bonds may be left out.", "A shallow level's depth isn't the hybrid's own, since the model takes its mass and permittivity from the study in r²SCAN.", "The remaining notes are on the crystal's structure and ground state.", "r²SCAN puts Cu's and Ag's filled d levels too high, so such a compound's gap is typically 0.6 to 1.1 eV too narrow, and can close."], "caution": "Some of these results are doubtful; see the notes after them.", "values": {"host_band_gap_eV": 2.12, "stable_charges": [0, -1], "transition_levels": [{"charges": "0/-1", "above_valence_band_eV": 0.08, "below_conduction_band_eV": 2.04, "kind": "shallow acceptor"}]}, "structure": {"cell": {"a": 12.405, "b": 5.602, "c": 5.575, "beta": 115.35}, "sites": [["Cu", "4c", 0.2496, 0, 0.3062], ["Zn", "2a", 0, 0.4745, 0], ["Si", "2b", 0, 0.0402, 0.5], ["Te", "4c", 0.1335, 0.7689, 0.871], ["S", "4c", 0.1192, 0.245, 0.383]], "relaxed_in": "r²SCAN", "starting_structure": "a calculated one from the Open Quantum Materials Database"}, "ground_state": {"method": "r²SCAN", "program": "our DFT code", "energy_above_hull_meV_per_atom": 54, "magnetic_order": "none"}, "notes_on_the_results": {"notes": ["VASP then ran DD-RSH-CAM on two of the defect's structures and on the perfect cell, with the atoms held. Those are the states that were stable in r²SCAN or might become so, and the hybrid hasn't tested any other charge. The valence-band top is the perfect cell's highest level, moved by r²SCAN's step from its k-point to the true top, and the gap of 2.1 eV is DD-RSH-CAM's by our DFT code. These values leave out spin–orbit coupling, which narrows the ground state's gap by 0.07 eV. DD-RSH-CAM's share of exact exchange falls from 100% at short range to 11% at long range, which is the inverse of the crystal's electronic permittivity, and is half way between at 0.4 Å. In our tests DD-RSH-CAM gives Cu₂O its measured gap, but makes those of CuCl, CuBr and CuI 0.5 to 0.8 eV too wide.", "As the Fermi level rises through the gap, the defect's charge goes from 0 to −1. (0/−1) is shallow: no deeper state of its hole was found, and a hydrogen-like model with a calculated band mass of 0.71 free-electron masses binds it by roughly 0.079 eV. No positive state was found to be stable in the gap.", "Counting from the valence-band top, the study from r²SCAN's energies, in HSE06's gap of 1.8 eV, has (0/−1) shallow, about 0.079 eV from the valence-band top by a hydrogen-like model.", "At a charge of −1, it has 1 Si at 1.71 Å, 2 Cu at 1.95 Å and 1 Zn at 2.03 Å, where Te had 1 Si at 2.53 Å, 2 Cu at 2.57 Å and 1 Zn at 2.65 Å, and lies 0.5 Å off the site, and 2 Cu atoms have moved 1.1 Å towards the defect's site.", "In DD-RSH-CAM some of the charge is in a band at a charge of 0, so that state is left out.", "At a charge of −1, DD-RSH-CAM leaves a force of 0.9 eV/Å, net of any in the perfect cell, on an atom, so that state might gain up to some tenths of an eV by relaxing.", "These further numbers aren't settled. A state at a charge of 0 isn't counted, since some of the charge is in a band. If it is counted, then by DD-RSH-CAM's own states, at 0 and −1, (0/−1) lies 0.24 eV above the valence-band top. The energy of so spread a hole depends on the cell. At its one k-point, the perfect crystal's highest filled level lies 0.14 eV below the valence-band top, and the hole gains up to 0.21 eV by exchange with itself."]}, "run_times": {"this_property": ["Our DFT code, r²SCAN DFPT permittivity and Born charges with their ground state (8 atoms, 128 k-points, further k-points of its own for the field's response): 73 s on 16 vCPUs (AMD EPYC).", "Our DFT code, RPA@r²SCAN dielectric matrix at one q-point with its ground state (8 atoms, 4 k-points, 730 empty bands, 150 eV screening cutoff): 12 s on 16 vCPUs (AMD EPYC).", "Our DFT code, DD-RSH-CAM single point (8 atoms, 100 k-points): 1.9 min on 16 vCPUs (AMD EPYC).", "Our DFT code, DD-RSH-CAM's screened stand-in single point with band energies (8 atoms, 100 k-points, bands at 3 k-points): 2.5 min on 16 vCPUs (AMD EPYC).", "Our DFT code, r²SCAN single point (8 atoms, 48 k-points): 9 s on 4 vCPUs (Intel Xeon 6975P-C).", "Our DFT code, HSE06 single point with band energies (8 atoms, 100 k-points, bands at 3 k-points): 2.0 min on 16 vCPUs (AMD EPYC).", "Our DFT code, r²SCAN single point with band energies (8 atoms, 135 k-points, bands at 4 k-points): 13 s on 4 vCPUs (AMD EPYC).", "Our DFT code, r²SCAN DFPT Γ-point phonons, permittivity and Born charges with their ground state (8 atoms, 128 k-points, further k-points of its own for the field's response): 2.9 min on 4 vCPUs (AMD EPYC 9R45).", "pydefect, finite-size charge corrections, 8 runs: 3 to 4 s each on 4 vCPUs (Intel Xeon), summing to 26 s.", "Its runs, timed or not, include those on the perfect crystal, and the semilocal search for the defect's structures."]}}